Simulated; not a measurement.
{"formula": "CsRb2InI4", "space_group": "P2/m", "property": "effective masses", "method": {"name": "r²SCAN+rVV10 without spin–orbit coupling or phonons, as the bare bands' conductivity masses, averaged over each edge's carriers at 300 K", "program": "The DFT code and BoltzTraP2 26.3.1", "known_error": "We have no test on bands as narrow as its holes', whose masses depend strongly on the functional, and whose real carriers often hop as small polarons, while in our tests the electrons' masses of 12 semiconductors were 8% off HSE06's."}, "notes": ["A carrier's mass is the harmonic mean over directions.", "The distance to the next band is the least at one k-point, among the states within 0.1 eV of the edge.", "Spin–orbit coupling on its heavy atoms can change the masses markedly.", "Coordinates of k are in the reciprocal axes of the conventional cell.", "The remaining notes are on the crystal's structure and ground state.", "The gap of a halide in r²SCAN+rVV10 is typically 25 to 35% too narrow, by our tests."], "structure": {"cell": {"a": 8.964, "b": 5.161, "c": 8.942, "beta": 109.36}, "sites": [["Cs", "1a", 0, 0, 0], ["Rb", "1e", 0.5, 0.5, 0], ["Rb", "1g", 0.5, 0, 0.5], ["In", "1f", 0, 0.5, 0.5], ["I", "2m", 0.2453, 0, 0.7353], ["I", "2n", 0.2548, 0.5, 0.2662]], "relaxed_in": "r²SCAN+rVV10", "starting_structure": "a calculated one from the Alexandria database"}, "values": {"electron_mass_mₑ": 0.64, "electron_masses_by_direction_mₑ": {"along b": 0.35, "at 15° from the normal to the bc plane": 0.73, "at 15° from c": 2.0}, "electron_density_of_states_mass_mₑ": 0.82, "effective_density_of_conduction_states_at_300_K_per_cm3": 1.9e+19, "conduction_bottom_at": "zone-boundary point k = (0, 0, 0.5)", "distance_to_the_next_conduction_band_eV": 0.64, "hole_mass_mₑ": 4.2, "hole_masses_by_direction_mₑ": {"along a": 2.8, "along b": 4.0, "normal to the ab plane": 8.9}, "hole_density_of_states_mass_mₑ": 11, "effective_density_of_valence_states_at_300_K_per_cm3": 8.8e+20, "valence_top_at": "near k = (0, 0.4, 0)", "distance_to_the_next_valence_band_eV": 0.75}, "ground_state": {"method": "r²SCAN+rVV10", "program": "dft", "energy_above_hull_meV_per_atom": 43, "magnetic_order": "none"}, "run_times": {"this_property": ["r²SCAN+rVV10 single point with band energies, 6 runs (8 atoms, 32 k-points): from 9 s (bands at 46 k-points) to 29 s (bands at 320 k-points) on 16 vCPUs (Intel Xeon), summing to 1.8 min.", "r²SCAN+rVV10 single point with band energies (8 atoms, 32 k-points, bands at 1 k-point): 16 s on 4 vCPUs (Intel Xeon).", "BoltzTraP2, band interpolation and Boltzmann transport (8 atoms, 2 bands, 614 irreducible k-points): 19 s on 4 vCPUs (AMD EPYC).", "Together these used 30 vCPU-minutes."]}}